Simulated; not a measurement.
{"formula": "CaCoNiB2", "space_group": "I-4m2", "property": "electric field gradients and quadrupole couplings", "method": {"name": "r²SCAN", "program": "our DFT code", "known_error": "In our tests on 74 crystals, 83 quadrupole couplings of various elements lay typically 10% from the measured ones, and within 25% four times in five, though small ones can be far off."}, "notes": ["The gradients are for atoms at rest. Vzz is the tensor's principal value of largest size. A coupling is the size of eQVzz/h, for the isotope's tabulated quadrupole moment Q (Stone, IAEA, INDC(NDS)-0833, 2021).", "The gradient at Ni is less sure than the known error says. In our repeats of gradients over 0.3 × 10²¹ V/m² that passed our other checks, our DFT code's and VASP's sizes differed by over a quarter at 17 of 48 sites of Ni and 12 of 44 of Ir, against 4% of all others.", "The remaining notes are on the crystal's structure and ground state.", "r²SCAN puts the magnetic metals Cr, Fe and Co too low in energy beside many of their compounds, so one that has been made can seem unstable, most of all where that element is among its competing phases."], "caution": "Some of these results are doubtful; see the notes after them.", "values": {"sites": {"Ca": {"Vzz_1e21_V_per_m2": -2.82, "asymmetry": 0.0, "isotope": "43Ca", "quadrupole_coupling_size_MHz": 2.79, "highest_NQR_line_MHz": 0.597}, "Co": {"Vzz_1e21_V_per_m2": -0.45, "asymmetry": 0.0, "isotope": "59Co", "quadrupole_coupling_size_MHz": 4.61, "highest_NQR_line_MHz": 0.988}, "Ni": {"Vzz_1e21_V_per_m2": 0.07, "asymmetry": 0.0, "isotope": "61Ni", "quadrupole_coupling_size_MHz": 0.272, "highest_NQR_line_MHz": 0.136}, "B": {"Vzz_1e21_V_per_m2": 0.87, "asymmetry": 0.42, "Vzz_axis": "along c", "isotope": "11B", "quadrupole_coupling_size_MHz": 0.856, "highest_NQR_line_MHz": 0.44}}}, "structure": {"cell": {"a": 3.494, "c": 10.032}, "sites": [["Ca", "2a", 0, 0, 0], ["Co", "2c", 0, 0.5, 0.25], ["Ni", "2d", 0, 0.5, 0.75], ["B", "4e", 0, 0, 0.3417]], "relaxed_in": "r²SCAN", "starting_structure": "a calculated one from the Alexandria database"}, "ground_state": {"method": "r²SCAN", "program": "our DFT code", "energy_above_hull_meV_per_atom": 48, "magnetic_order": "none"}, "notes_on_the_results": {"notes": ["By Löwdin's projections, B's p orbital along the axis of Vzz holds 0.84 electrons, and the two across it 0.91 each on average. These counts move charge from anions to cations, so they compare only between sites with like neighbours, and to about 0.03 electron. In our tests an imbalance of under 0.2 electron followed the gradient poorly.", "At Ca, Co and Ni, a coarser mesh of k-points may change the gradient by up to a quarter, or by 0.04 × 10²¹ V/m² where it is small."]}, "run_times": {"this_property": ["Our DFT code, r²SCAN single point with electric field gradients, 2 runs (5 atoms): 24 s (3,087 k-points) and 41 s (6,561 k-points) on 4 vCPUs (AMD EPYC).", "Our DFT code, r²SCAN single point (5 atoms, 1,600 k-points): 20 s on 4 vCPUs (AMD EPYC).", "Together these used 5.7 vCPU-minutes."]}}